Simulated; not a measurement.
{"series": "Ions by the loss of CF3 from InMeₙ(CF3), in the gas", "what_changes": "the number of Me ligands, n", "about": "These values are gathered from the members' own records, and the series may have further members that aren't given here. A pair of members is compared in the methods that have both. The methods disagree on it if two put it in opposite orders, each by more than any stated margin, and it's otherwise too close to tell if one is within that margin. Signs are counted likewise. A percentage is null where the mean size is within the margin. Agreement between methods doesn't show that they're right.", "quantities": [{"quantity": "the threshold at 0 K of dissociative attachment, with the electron on what is lost, in eV", "methods_and_checks": ["A threshold is the least energy that an electron has to bring for the parts at rest, with no barrier or resonance calculated, and a negative one means that the step gives out energy. Single points in PySCF, in a triple-zeta basis with diffuse functions (quadruple zeta for CCSD(T)), on ωB97X-D3(BJ) structures, with a shared spin–orbit shift and, unless the value is vertical, zero-point energy. A member may never have been made. Each ion has the lowest form that any start reached. Other isomers weren't searched for, and may lie lower. Thresholds of attachment aren't checked against measurements."], "members": [{"member": "e⁻ + In(CF3) → In + CF3⁻", "ωB97M-V": 0.67, "PBE0-D3(BJ)": 0.8, "r²SCAN-D4": 0.75, "B2GP-PLYP-D3(BJ)": 0.77, "CCSD(T)": 0.7}, {"member": "e⁻ + InMe(CF3) → InMe + CF3⁻", "ωB97M-V": -0.58, "PBE0-D3(BJ)": -0.36, "r²SCAN-D4": -0.32, "B2GP-PLYP-D3(BJ)": -0.56, "CCSD(T)": -0.63}, {"member": "e⁻ + InMe2(CF3) → InMe2 + CF3⁻", "ωB97M-V": 1.06, "PBE0-D3(BJ)": 1.13, "r²SCAN-D4": 1.03, "B2GP-PLYP-D3(BJ)": 1.09, "CCSD(T)": 1.08}], "agreement": {"margin": 0.05, "all methods": {"on_each_member's_sign": {"agree": 3, "disagree": 0}, "on_each_pair's_order": {"agree": 3, "disagree": 0}}, "PBE0-D3(BJ) against ωB97M-V": {"on_each_member's_sign": {"agree": 3, "disagree": 0}, "on_each_pair's_order": {"agree": 3, "disagree": 0}, "mean_difference": 0.14, "mean_absolute_difference_as_percent_of_the_mean_size": 18.2, "mean_absolute_difference_in_changes_between_members_as_percent_of_their_mean_size": 9.1}, "r²SCAN-D4 against ωB97M-V": {"on_each_member's_sign": {"agree": 3, "disagree": 0}, "on_each_pair's_order": {"agree": 3, "disagree": 0}, "mean_difference": 0.103, "mean_absolute_difference_as_percent_of_the_mean_size": 16.0, "mean_absolute_difference_in_changes_between_members_as_percent_of_their_mean_size": 17.7}, "B2GP-PLYP-D3(BJ) against ωB97M-V": {"on_each_member's_sign": {"agree": 3, "disagree": 0}, "on_each_pair's_order": {"agree": 3, "disagree": 0}, "mean_difference": 0.05, "mean_absolute_difference_as_percent_of_the_mean_size": 6.5, "mean_absolute_difference_in_changes_between_members_as_percent_of_their_mean_size": 4.9}, "CCSD(T) against ωB97M-V": {"on_each_member's_sign": {"agree": 3, "disagree": 0}, "on_each_pair's_order": {"agree": 3, "disagree": 0}, "mean_difference": 0.0, "mean_absolute_difference_as_percent_of_the_mean_size": 4.3, "mean_absolute_difference_in_changes_between_members_as_percent_of_their_mean_size": 4.9}}}, {"quantity": "the threshold at 0 K of dissociative ionisation, in eV", "methods_and_checks": ["A threshold is the least energy that an electron has to bring for the parts at rest, with no barrier or resonance calculated, and a negative one means that the step gives out energy. Single points in PySCF, in a triple-zeta basis with diffuse functions (quadruple zeta for CCSD(T)), on ωB97X-D3(BJ) structures, with a shared spin–orbit shift and, unless the value is vertical, zero-point energy. A member may never have been made. Each ion has the lowest form that any start reached. Other isomers weren't searched for, and may lie lower. The check that follows covers only the members that are marked as within it. On 16 measured thresholds of dissociative ionisation (of halomethanes, three hydrides and three carbonyls), ωB97M-V is off by a mean of 0.25 eV (2.1%), which passes the limit of 3% that was set beforehand, as do its trends."], "members": [{"member": "e⁻ + In(CF3) → In⁺ + CF3 + 2 e⁻", "ωB97M-V": 8.27, "PBE0-D3(BJ)": 8.12, "r²SCAN-D4": 8.16, "B2GP-PLYP-D3(BJ)": 8.16, "CCSD(T)": 8.22}, {"member": "e⁻ + InMe(CF3) → InMe⁺ + CF3 + 2 e⁻", "ωB97M-V": 8.67, "PBE0-D3(BJ)": 8.43, "r²SCAN-D4": 8.44, "B2GP-PLYP-D3(BJ)": 8.42, "CCSD(T)": 8.56}, {"member": "e⁻ + InMe2(CF3) → InMe2⁺ + CF3 + 2 e⁻", "ωB97M-V": 8.71, "PBE0-D3(BJ)": 8.44, "r²SCAN-D4": 8.43, "B2GP-PLYP-D3(BJ)": 8.53, "CCSD(T)": 8.7}], "agreement": {"margin": 0.05, "all methods": {"on_each_member's_sign": {"agree": 3, "disagree": 0}, "on_each_pair's_order": {"agree": 2, "disagree": 0, "too_close_to_tell": 1}}, "PBE0-D3(BJ) against ωB97M-V": {"on_each_member's_sign": {"agree": 3, "disagree": 0}, "on_each_pair's_order": {"agree": 2, "disagree": 0, "too_close_to_tell": 1}, "mean_difference": -0.22, "mean_absolute_difference_as_percent_of_the_mean_size": 2.6, "mean_absolute_difference_in_changes_between_members_as_percent_of_their_mean_size": 27.3}, "r²SCAN-D4 against ωB97M-V": {"on_each_member's_sign": {"agree": 3, "disagree": 0}, "on_each_pair's_order": {"agree": 2, "disagree": 0, "too_close_to_tell": 1}, "mean_difference": -0.207, "mean_absolute_difference_as_percent_of_the_mean_size": 2.4, "mean_absolute_difference_in_changes_between_members_as_percent_of_their_mean_size": 38.6}, "B2GP-PLYP-D3(BJ) against ωB97M-V": {"on_each_member's_sign": {"agree": 3, "disagree": 0}, "on_each_pair's_order": {"agree": 2, "disagree": 0, "too_close_to_tell": 1}, "mean_difference": -0.18, "mean_absolute_difference_as_percent_of_the_mean_size": 2.1, "mean_absolute_difference_in_changes_between_members_as_percent_of_their_mean_size": 31.8}, "CCSD(T) against ωB97M-V": {"on_each_member's_sign": {"agree": 3, "disagree": 0}, "on_each_pair's_order": {"agree": 2, "disagree": 0, "too_close_to_tell": 1}, "mean_difference": -0.0567, "mean_absolute_difference_as_percent_of_the_mean_size": 0.7, "mean_absolute_difference_in_changes_between_members_as_percent_of_their_mean_size": 22.7}}}, {"quantity": "the threshold at 0 K of dissociative attachment, with the electron on what remains, in eV", "methods_and_checks": ["A threshold is the least energy that an electron has to bring for the parts at rest, with no barrier or resonance calculated, and a negative one means that the step gives out energy. Single points in PySCF, in a triple-zeta basis with diffuse functions (quadruple zeta for CCSD(T)), on ωB97X-D3(BJ) structures, with a shared spin–orbit shift and, unless the value is vertical, zero-point energy. A member may never have been made. Each ion has the lowest form that any start reached. Other isomers weren't searched for, and may lie lower. Thresholds of attachment aren't checked against measurements."], "members": [{"member": "e⁻ + In(CF3) → In⁻ + CF3", "note": "One determinant may give only part of the spin–orbit lowering of the free In⁻, so thresholds that produce it may be too high.", "ωB97M-V": 2.27, "PBE0-D3(BJ)": 1.92, "r²SCAN-D4": 1.8, "B2GP-PLYP-D3(BJ)": 2.2, "CCSD(T)": 2.17}, {"member": "e⁻ + InMe(CF3) → InMe⁻ + CF3", "ωB97M-V": 1.16, "PBE0-D3(BJ)": 0.92, "r²SCAN-D4": 0.89, "B2GP-PLYP-D3(BJ)": 0.99, "CCSD(T)": 0.99}, {"member": "e⁻ + InMe2(CF3) → InMe2⁻ + CF3", "ωB97M-V": 1.67, "PBE0-D3(BJ)": 1.47, "r²SCAN-D4": 1.37, "B2GP-PLYP-D3(BJ)": 1.51, "CCSD(T)": 1.53}], "agreement": {"margin": 0.05, "all methods": {"on_each_member's_sign": {"agree": 3, "disagree": 0}, "on_each_pair's_order": {"agree": 3, "disagree": 0}}, "PBE0-D3(BJ) against ωB97M-V": {"on_each_member's_sign": {"agree": 3, "disagree": 0}, "on_each_pair's_order": {"agree": 3, "disagree": 0}, "mean_difference": -0.263, "mean_absolute_difference_as_percent_of_the_mean_size": 15.5, "mean_absolute_difference_in_changes_between_members_as_percent_of_their_mean_size": 13.5}, "r²SCAN-D4 against ωB97M-V": {"on_each_member's_sign": {"agree": 3, "disagree": 0}, "on_each_pair's_order": {"agree": 3, "disagree": 0}, "mean_difference": -0.347, "mean_absolute_difference_as_percent_of_the_mean_size": 20.4, "mean_absolute_difference_in_changes_between_members_as_percent_of_their_mean_size": 18.0}, "B2GP-PLYP-D3(BJ) against ωB97M-V": {"on_each_member's_sign": {"agree": 3, "disagree": 0}, "on_each_pair's_order": {"agree": 3, "disagree": 0}, "mean_difference": -0.133, "mean_absolute_difference_as_percent_of_the_mean_size": 7.8, "mean_absolute_difference_in_changes_between_members_as_percent_of_their_mean_size": 9.0}, "CCSD(T) against ωB97M-V": {"on_each_member's_sign": {"agree": 3, "disagree": 0}, "on_each_pair's_order": {"agree": 3, "disagree": 0}, "mean_difference": -0.137, "mean_absolute_difference_as_percent_of_the_mean_size": 8.0, "mean_absolute_difference_in_changes_between_members_as_percent_of_their_mean_size": 6.3}}}]}